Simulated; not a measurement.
{"guest": "Ru", "face": "CoAl(110)", "about": "Ru in place of Co, from the face inwards. That bears on whether it gathers at the face of a growing film of CoAl, or is buried in it. The face was cut from the crystal with a = 2.84 Å, with Al and Co outermost. It's the face that NiAl and RhAl have lowest in rev-vdW-DF2, and its surface energy is 5% above that of CoAl's own lowest, (210), at the middle of the film's range of chemical potentials. In r²SCAN+rVV10 a thinner clean slab has a lower magnetic state, which isn't used.", "method": "Plane-wave PAW DFT in VASP 6.6.1, with its usual datasets at 450 eV. rev-vdW-DF2 made the structures, from the proposals of the learned potential PET-MAD. RPBE, BEEF-vdW and r²SCAN+rVV10 are single points on those, with all lengths scaled to each one's own lattice. The face is an ideal one, in a small cell with no other defect, and energies are electronic unless they say otherwise. The slab is Al36Co36, 10.1 Å thick with its lowest 24 atoms held, in a cell of 0.68 nm² by 23.5 Å. Its k-mesh is 3×3 for structures and 4×4 shifted for energies, which are extrapolated from a Gaussian smearing of 0.2 eV, and have a dipole correction. The slab's runs have no spin, and each state was tested for a magnet from one start in rev-vdW-DF2. Against rev-vdW-DF2's, lengths are +1.3% in RPBE, +0.7% in BEEF-vdW, -0.7% in r²SCAN+rVV10. The guest is counted from solid Ru, and the atom that it replaces from ferromagnetic solid Co, which needn't be in equilibrium with this compound.", "search": "One Co atom was replaced in each of 3 of its planes. At each site, PET-MAD relaxed 32 starts up to 1.5 Å off the site, and DFT the lowest one or two that stayed within 2.4 Å of it and left the other atoms on theirs. Any structure in which whole planes of the film had slid was set aside, even if lower, since these values are for the unfaulted film. The guest may be lower between the atoms, on top of the face, or where a neighbour has filled the site, none of which is sought here, and nor is any barrier.", "known_errors": ["Our check against measurements, mostly quoted ones, had only lone atoms in pure metals, with no halogen and only two on a lattice site. It added the interstitials' zero-point energies. For the deepest H's energy against the enthalpy of solution in the bulk, in 14 cases (H), rev-vdW-DF2 was off by a mean 0.11 eV (24% of their mean size), and by 21% in the changes between them, which met our mark. The first figure is 42% in RPBE, 52% in BEEF-vdW and 23% in r²SCAN+rVV10. For the face's state against the deepest, beside the enthalpy of segregation, in 15 cases (C, S, Si and H), rev-vdW-DF2 was off by a mean 0.29 eV (23% of their mean size), and by 56% in the changes between them, which missed our mark. The first figure is 25% in RPBE, 25% in BEEF-vdW and 30% in r²SCAN+rVV10. Those on a lattice site were off by 0.70 eV (50%) and 0.75 eV (79%), against measurements that we had marked beforehand as weak.", "In random samples, the differences between a case's states and tops moved by a mean 0.01 eV (1% of their mean size) and at most 0.10 eV, in 174 cases, with two more k-points each way in rev-vdW-DF2. Lone atoms' formation energies then moved by a mean 0.01 eV (1% of their mean size) and at most 0.14 eV, in 171 cases. The Bader charges' grid wasn't tested.", "Our DFT code, a second code with its own datasets, differed on the energies between states and tops by a mean 0.02 eV (1% of their mean size) and at most 0.14 eV, in 122 cases, and in r²SCAN+rVV10 by a mean 0.02 eV (1% of their mean size) and at most 0.15 eV, in 122 cases. It didn't repeat the formation energies.", "On lattice sites, a larger slab moved those differences in rev-vdW-DF2 by a mean 0.11 eV (13% of their mean size) and at most 0.53 eV, in 18 cases, and the formation energies by a mean 0.09 eV (5% of their mean size) and at most 0.59 eV, in 20 cases.", "Between the atoms, a larger slab moved those differences in rev-vdW-DF2 by a mean 0.08 eV (4% of their mean size) and at most 0.37 eV, in 9 cases, and the formation energies by a mean 0.05 eV (4% of their mean size) and at most 0.20 eV, in 9 cases.", "With three times the starts, on the same potential, 1 of 119 states and 1 of 15 tops were new or over 0.05 eV lower."], "sites": [{"site_under_the_outermost_atoms_Å": 0.2, "the_guest_lies": "in the site", "formation_energy_eV": {"rev-vdW-DF2": -0.05, "RPBE": -0.17, "BEEF-vdW": -0.17, "r²SCAN+rVV10": -0.36, "range": "0.31 eV, 165% of their mean size", "signs": "agree"}, "energy_over_that_at_4.1_Å_eV": {"rev-vdW-DF2": 0.01, "RPBE": 0.0, "BEEF-vdW": -0.01, "r²SCAN+rVV10": -0.03, "range": "0.04 eV, of values near zero", "signs": "too near zero to tell"}, "in_rev-vdW-DF2": {"move_off_the_site_Å": 0.11, "height_over_the_clean_face's_outermost_atoms_Å": -0.09, "nearest_neighbours_Å": {"Al": [2.48, 2.48, 2.5, 2.5, 2.51, 2.51], "Co": [2.87, 2.87, 2.87, 2.87]}, "bader_charge_e": -2.23, "largest_move_of_a_film_atom_Å": 0.06, "it_and_its_neighbours_Å": "Ru 0.00 0.00 -0.09; Al -0.48 1.34 -2.12; Al 0.48 -1.34 -2.12; Al 1.43 2.05 0.01; Al -1.43 -2.05 0.01; Al 2.41 -0.69 0.01; Al -2.41 0.69 0.01; Co 1.90 0.67 -2.14; Co -1.90 -0.67 -2.14; Co 0.96 -2.70 -0.20; Co -0.96 2.70 -0.20"}}, {"site_under_the_outermost_atoms_Å": 2.1, "the_guest_lies": "in the site", "formation_energy_eV": {"rev-vdW-DF2": 0.05, "RPBE": -0.05, "BEEF-vdW": -0.04, "r²SCAN+rVV10": -0.2, "range": "0.25 eV, of values near zero", "signs": "differ"}, "energy_over_that_at_4.1_Å_eV": {"rev-vdW-DF2": 0.11, "RPBE": 0.12, "BEEF-vdW": 0.12, "r²SCAN+rVV10": 0.13, "range": "0.02 eV, 17% of their mean size", "signs": "agree"}, "in_rev-vdW-DF2": {"move_off_the_site_Å": 0.04, "height_over_the_clean_face's_outermost_atoms_Å": -2.1, "nearest_neighbours_Å": {"Al": [2.49, 2.49, 2.49, 2.49, 2.49, 2.49, 2.6, 2.6], "Co": [2.81, 2.82, 2.86, 2.86, 2.88, 2.88]}, "bader_charge_e": -2.46, "largest_move_of_a_film_atom_Å": 0.06, "it_and_its_neighbours_Å": "Ru 0.00 0.00 -2.10; Al -0.48 1.35 -4.13; Al 0.48 -1.35 -4.13; Al -1.44 -2.03 -2.11; Al 1.44 2.03 -2.11; Al -2.40 0.67 -2.10; Al 2.40 -0.67 -2.10; Al 0.48 -1.36 0.06; Al -0.48 1.36 0.06; Co 1.91 0.68 -0.15; Co -1.91 -0.68 -0.15; Co -0.95 2.69 -2.12; Co 0.96 -2.69 -2.12; Co -1.91 -0.67 -4.15; Co 1.91 0.67 -4.15"}}, {"site_under_the_outermost_atoms_Å": 4.1, "the_guest_lies": "in the site", "formation_energy_eV": {"rev-vdW-DF2": -0.07, "RPBE": -0.17, "BEEF-vdW": -0.16, "r²SCAN+rVV10": -0.33, "range": "0.26 eV, 142% of their mean size", "signs": "agree"}, "in_rev-vdW-DF2": {"move_off_the_site_Å": 0.02, "height_over_the_clean_face's_outermost_atoms_Å": -4.12, "nearest_neighbours_Å": {"Al": [2.49, 2.49, 2.49, 2.49, 2.49, 2.49, 2.5, 2.5], "Co": [2.86, 2.86, 2.86, 2.86, 2.87, 2.87]}, "bader_charge_e": -2.69, "largest_move_of_a_film_atom_Å": 0.06, "it_and_its_neighbours_Å": "Ru 0.00 0.00 -4.12; Al 1.43 2.03 -4.11; Al -1.43 -2.03 -4.11; Al 2.39 -0.68 -4.11; Al -2.39 0.68 -4.11; Al 0.48 -1.35 -6.15; Al -0.48 1.35 -6.15; Al -0.48 1.35 -2.07; Al 0.48 -1.36 -2.07; Co 1.91 0.67 -2.10; Co -0.95 2.70 -4.12; Co 0.95 -2.70 -4.12; Co -1.91 -0.67 -2.10; Co 1.91 0.67 -6.15; Co -1.91 -0.67 -6.15"}}], "doubts": ["Some of these results are doubtful; see the notes after them."], "notes_on_the_results": {"doubts": ["The state at 0.2 Å may be a magnet, as its test with spin gave no usable energy."]}, "run_times": ["rev-vdW-DF2 single points on a crystal at several volumes in VASP, 3 runs (2 atoms): 338 to 432 s each on 16 vCPUs (AMD EPYC).", "RPBE single points on a crystal at several volumes in VASP, 3 runs (2 atoms): 24 to 76 s each on 16 vCPUs (AMD EPYC).", "BEEF-vdW single points on a crystal at several volumes in VASP, 3 runs (2 atoms): 384 to 399 s each on 16 vCPUs (AMD EPYC).", "r²SCAN+rVV10 single points on a crystal at several volumes in VASP, 3 runs (2 atoms): 83 to 214 s each on 16 vCPUs (AMD EPYC).", "a search with the learned potential PET-MAD, 4 runs (72 atoms): 40 to 66 s each on 16 vCPUs (AMD EPYC, Intel Xeon).", "rev-vdW-DF2 relaxation of a slab in VASP, with the learned potential PET-MAD choosing the steps, 5 runs (72 atoms): 583 to 1,117 s each on 16 vCPUs (AMD EPYC, Intel Xeon).", "rev-vdW-DF2 single point on a slab in VASP, with Bader's charges by critic2, 4 runs (72 atoms): 586 to 704 s each on 16 vCPUs (AMD EPYC, Intel Xeon).", "RPBE, BEEF-vdW and r²SCAN+rVV10 single points on a slab in VASP, 4 runs (72 atoms): 2,769 to 3,558 s each on 16 vCPUs (AMD EPYC).", "rev-vdW-DF2 test for spin in VASP, 4 runs (72 atoms): 4,205 to 7,712 s each on 16 vCPUs (AMD EPYC, Intel Xeon)."]}